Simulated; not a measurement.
{"formula": "Rb3CdH5", "space_group": "I4/mcm", "property": "electric field gradients and quadrupole couplings", "method": {"name": "r²SCAN", "program": "dft", "known_error": "In our tests on 74 crystals, 83 quadrupole couplings of various elements lay typically 10% from the measured ones, and within 25% four times in five, though small ones can be far off."}, "notes": ["The gradients are for atoms at rest. Vzz is the tensor's principal value of largest size. A coupling is the size of eQVzz/h, for the isotope's tabulated quadrupole moment Q (Stone, IAEA, INDC(NDS)-0833, 2021). A site's number counts its element's sites in the structure's order.", "Our tests had no ²H.", "The remaining notes are on the crystal's structure and ground state.", "The gap in r²SCAN is typically 20 to 30% too narrow, by our tests."], "values": {"sites": {"Rb1": {"Vzz_1e21_V_per_m2": -2.55, "asymmetry": 0.0, "Vzz_axis": "along c (towards a neighbouring H)", "isotope": "87Rb", "quadrupole_coupling_size_MHz": 8.25, "highest_NQR_line_MHz": 4.12}, "Rb2": {"Vzz_1e21_V_per_m2": -3.39, "asymmetry": 0.04, "Vzz_axis": "at right angles to c", "isotope": "87Rb", "quadrupole_coupling_size_MHz": 10.9, "highest_NQR_line_MHz": 5.47}, "Cd": {"Vzz_1e21_V_per_m2": -2.5, "asymmetry": 0.0}, "H1": {"Vzz_1e21_V_per_m2": -0.023, "asymmetry": 0.0, "isotope": "2H", "quadrupole_coupling_size_MHz": 0.0016, "highest_NQR_line_MHz": 0.0012}, "H2": {"Vzz_1e21_V_per_m2": 0.59, "asymmetry": 0.01, "isotope": "2H", "quadrupole_coupling_size_MHz": 0.041, "highest_NQR_line_MHz": 0.031}}}, "structure": {"cell": {"a": 7.958, "c": 12.14}, "sites": [["Rb", "4a", 0, 0, 0.25], ["Rb", "8h", 0.1797, 0.6797, 0], ["Cd", "4b", 0, 0.5, 0.25], ["H", "4c", 0, 0, 0], ["H", "16l", 0.1295, 0.6295, 0.3409]], "relaxed_in": "r²SCAN", "starting_structure": "a calculated one from the Alexandria database"}, "ground_state": {"method": "r²SCAN", "program": "dft", "energy_above_hull_meV_per_atom": 0, "magnetic_order": "none"}, "run_times": {"this_property": ["r²SCAN single point with electric field gradients (18 atoms, 5×5×5 k-mesh): 15 s on 4 vCPUs (Intel Xeon)."]}}